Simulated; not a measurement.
{"property": "binding of a point defect to a dislocation", "host": "GaP", "host_structure": "zinc-blende", "dislocation": "90° Shockley partial", "burgers_vector": "1/6⟨112⟩, 2.23 Å long", "line": "⟨110⟩", "glide_plane": "{111}", "core": "Ga core", "form": "glide set, with the double-period reconstruction", "defect": "P vacancy", "series": ["Substitutes for P, and its vacancy, at the 90° Shockley partial (Ga core; double period) in GaP, by defect", "P vacancy at the dislocations of GaP, by dislocation"], "definition": "The defect's energy in the perfect crystal less that at its best place found at the core, each over the same cell without it, so that a positive value means attraction. The defect is defined by the atoms added and removed, and may take any shape. The main value has the Fermi level at the middle of each method's own gap, and on each side the charge that HSE06 makes stable there, among those found. The cores' own bands keep their filling.", "cell": "A periodic cell of 576 atoms, 15.4 Å long along the line, has two straight dislocations of opposite sign, joined by a ribbon of intrinsic stacking fault. Each lies 19 Å from the nearest other, and the cell was strained to cancel its mean stress, except along the line. The two cores are chemically unlike, and can carry opposite charges, which shifts each one's electrostatic potential. One dislocation takes the defect.", "method": "Plane-wave PAW DFT in our DFT code, at 0 K, with no vibrations or spin–orbit coupling. Every run has a cutoff of 330 eV (the middle of its fade, and below the program's default for many elements) and Gaussian smearing of 0.01 eV. r²SCAN relaxed the structures, at its own lattice. The values in HSE06 and a dielectric-dependent r²SCAN hybrid (10.7% exact exchange, which is 1/ε∞ in r²SCAN) are single points on those. Each supercell's energy follows our DFT code's search for lower electronic states, magnetic ones included. The reference is a perfect supercell of 576 atoms with the same length along the line. Forces are under 0.02 eV/Å, at the k-point (¼, ¼, ¼). Charged cells have Kumagai and Oba's correction, with r²SCAN's static permittivity (a mean of 11.4), and the two cells are aligned by the potential at the atoms farthest from the cores. A charge counts only where our own test finds its carriers bound to the defect, and not spread through the cell or along a core. A carrier that only a hybrid's own relaxation would trap is missed.", "search": "At the core the learned potential PET-MAD made 64 relaxations, from unlike sites and from random leaps. At each charge of the main search another learned potential relaxed 44 starts. In 140 more in all, a neighbour had filled the vacancy. DFT relaxed 28 structures: the lowest of those and some sites picked for their strain or bonding, and at other charges its own lowest and some with a bond opened. The perfect crystal was searched likewise, with 26 in DFT.", "known_errors": "This kind of calculation missed its small check against measurements. In Si, r²SCAN binds neutral O 44% and neutral B 90% more strongly than measured, and neutral Au 53% more weakly, though measurements average over sites. A weaker check of sites, mostly against images of nitride alloys, passed with 9 of 10: in eight cases in GaN, AlN and diamond (four from one experiment) r²SCAN puts the solute on the observed side of the core, as its size alone would, and in GaN it picks the dislocation that gathers more Al, but not the one that gathers more Mg. Binding energies in other hosts, and the charge levels, are unchecked. In 15 repeats, a cell with 1.8 times the atoms changed r²SCAN's binding by 0.025 eV (3%) on average, and by up to 0.08 eV (20%) for a charged dopant in GaAs. In 5, a longer line changed it by 0.016 eV (1%) on average. In 29 random cases, two searches from different seeds, one twice as wide and neither with exchanges of atoms, gave main values within 0.05 eV in 25. For a vacancy and an interstitial in SiC they differed by 0.6 and 0.7 eV (19 and 66%). In 6 cases the energy at some charge differed by over 0.1 eV, so the other charges and the levels are less sure. On 67 bindings in 14 semiconductors, r²SCAN in VASP differed by 0.024 eV (2%) on average, and at most by 0.18 eV (43%), for Cu in InP. That leaves out five in which VASP ended in another spin state, and those in which it gave no value. In 58 tests of r²SCAN, PBEsol and RPBE on small cells, these settings gave forces within 0.5% of those at 600 eV with the default cores.", "doubts": ["A charged defect's binding here includes the electrostatic potential of a charged line, which depends on the distance to the other core, and in a real crystal on its screening."], "charge": {"at_the_core": 1, "in_the_perfect_crystal": 1}, "binding_energy_eV": {"r²SCAN": 1.69, "HSE06": 1.74, "dielectric-dependent r²SCAN hybrid": 1.76}, "agreement": "All find attraction. They span 0.07 eV, or 4% of their mean size.", "by_charge": {"+3": {"r²SCAN at the core": "2 Ga at 1.75–2.02 Å from the defect's middle, 0.0 μB, but not stable while the clean core is neutral, so the core itself may hold these carriers", "r²SCAN in the perfect crystal": "4 Ga at 2.87–2.88 Å from the defect's middle, 0.0 μB, and metastable, as freeing carriers to a band gains 0.21 eV"}, "+2": {"r²SCAN at the core": "2 Ga at 1.79–2.01 Å from the defect's middle, 1.0 μB, but not stable while the clean core is neutral, so the core itself may hold these carriers", "r²SCAN in the perfect crystal": "4 Ga at 2.62–2.65 Å from the defect's middle, 1.0 μB, and metastable, as freeing carriers to a band gains 0.16 eV"}, "+1": {"r²SCAN at the core": "2 Ga at 1.83–2.01 Å from the defect's middle, 0.0 μB", "r²SCAN in the perfect crystal": "4 Ga at 2.08–2.62 Å from the defect's middle, 0.0 μB", "binding_eV": {"r²SCAN": 1.69, "HSE06": 1.74}}, "0": {"r²SCAN at the core": "3 Ga at 1.67–2.32 Å from the defect's middle, 1.0 μB", "r²SCAN in the perfect crystal": "4 Ga at 2.04–2.27 Å from the defect's middle, 1.0 μB", "binding_eV": {"r²SCAN": 1.6}}, "−1": {"r²SCAN at the core": "3 Ga at 1.28–2.30 Å from the defect's middle, 0.0 μB", "r²SCAN in the perfect crystal": "4 Ga at 2.02 Å from the defect's middle, 0.0 μB", "binding_eV": {"r²SCAN": 1.06, "HSE06": 1.05}}, "−2": {"r²SCAN at the core": "not calculated", "r²SCAN in the perfect crystal": "4 Ga at 1.92–1.93 Å from the defect's middle, 1.0 μB"}, "−3": {"r²SCAN at the core": "changes the other dislocation's bonds, probably by passing carriers to it", "r²SCAN in the perfect crystal": "3 P + 1 Ga at 2.14–2.21 Å from the defect's middle, 0.0 μB"}}, "charge_levels": {"about": "Transitions between the charges that count, in eV above the perfect crystal's valence edge, so with no shallow, hydrogen-like ones. HSE06 has only the charges that r²SCAN makes stable, or nearly so, in or near its gap, at the core or in the crystal. The core's are given only within the window in which the clean core stays neutral, as judged by the clean array's bands and by opening a bond to trap two carriers.", "r²SCAN": {"crystal's_gap": 1.85, "in_the_perfect_crystal": {"+1/−1": 0.86, "−1/−3": 1.53}, "window": [0.45, 1.27], "at_the_core": {"+1/0": 1.06}, "binding_eV_with_the_Fermi_level_at_the_window's_ends": [1.69, 1.07]}, "HSE06": {"crystal's_gap": 2.23, "in_the_perfect_crystal": {"+3/+1": 0.17, "+1/−1": 1.14, "−1/−3": 1.91}, "window": [0.75, 1.72], "at_the_core": {"+1/0": 1.4, "0/−1": 1.57}, "binding_eV_with_the_Fermi_level_at_the_window's_ends": [1.74, 1.05]}}, "by_place": {"about": "r²SCAN's binding at each unlike place that it relaxed, with the charge +1 there and in the perfect crystal. A vacancy that hopped has no volume here.", "columns": ["x from the core's middle (Å)", "y", "the clean site's volume (% over the crystal's)", "nearest atoms", "binding (eV)"], "rows": [[0.7, -0.2, 1.4, "2 Ga at 1.83–2.01 Å from the defect's middle", 1.69], [-0.9, -0.2, 1.7, "2 Ga at 1.86–2.04 Å from the defect's middle", 1.63], [-0.7, 0.7, null, "2 Ga + 2 P at 1.99–2.31 Å from the defect's middle", 1.43], [-10.2, -9.7, 0.2, "4 Ga at 2.30–2.35 Å from the defect's middle", -0.02, "between the dislocations"]]}, "structures_in_r²SCAN": {"about": "Of the main states. Atoms are given in Å from the middle of the defect, with z along the line, and at the core y normal to {111}. The crystal's nearest neighbours are 2.36 Å apart.", "clean_core": {"period_ang": 7.71, "in_7.71_ang_of_line": {"rings_of_3_4_5_or_7_atoms": {"5": 4, "7": 8}, "atoms_without_their_four_usual_neighbours": {"Ga bonded to 1 Ga and 3 P": 4}}, "shortest_and_longest_bonds_ang": {"Ga–P": [2.31, 2.51], "Ga–Ga": [2.46, 2.46]}, "least_and_greatest_bond_angle_deg": [93, 137]}, "at_the_core": {"ang_from_the_core's_middle": 0.7, "side": "level with its middle", "clean_site's_Voronoi_volume_percent_over_the_crystal's": 1.4, "clean_site's_neighbours": {"Ga": 4}, "electron's_potential_energy_at_the_clean_site_over_the_far_atoms'_eV": 0.54, "nearest_atoms": "2 Ga at 1.83–2.01 Å from the defect's middle", "ang_off_its_site": 0.01, "host_atoms_that_moved_over_0.3_bonds": 0, "moment_added_to_the_cell_muB": 0.0, "charge_correction_eV": 0.07, "atoms": ["Ga -0.83 0.79 1.43", "Ga 1.73 0.84 0.56", "Ga -0.77 -2.67 0.33", "Ga -0.13 1.18 -2.86", "P 3.05 0.05 -1.38", "Ga -3.29 0.83 0.47", "P 0.39 -2.99 -1.67", "P -0.74 3.14 -1.70", "P 3.01 0.06 2.42", "P -0.75 3.12 2.15", "P 0.42 -3.08 2.29", "Ga 2.77 -2.28 -1.56", "P 2.41 3.14 0.33", "P -1.40 -0.01 3.75", "Ga 2.20 0.97 -3.36"]}, "in_the_perfect_crystal": {"nearest_atoms": "4 Ga at 2.08–2.62 Å from the defect's middle", "ang_off_its_site": 0.0, "host_atoms_that_moved_over_0.3_bonds": 0, "moment_added_to_the_cell_muB": 0.0, "charge_correction_eV": 0.07, "atoms": ["Ga -1.00 0.59 1.73", "Ga -0.05 -2.09 0.10", "Ga 2.45 0.86 0.02", "Ga -1.25 0.86 -2.14", "P -1.08 3.02 1.87", "P 1.06 -3.04 -1.84", "P -3.30 -0.02 1.90", "P -2.21 -3.10 0.01", "P 0.00 -0.02 3.81", "P 1.09 -3.10 1.93", "P 3.33 -0.01 -1.94", "P 2.21 3.16 0.00", "P -1.10 3.16 -1.92", "P 0.02 -0.01 -3.87", "P 3.35 -0.02 1.96", "P -3.37 -0.02 -1.92"]}}, "run_times": ["r²SCAN relaxation of the host alone in the dipole's cell, with a search for lower electronic states, in our DFT code (576 atoms): 44 s on one H200.", "a search of a defect's sites and shapes, with the learned potential PET-MAD, 2 runs (576 atoms): 334 to 414 s each on 16 vCPUs (AMD EPYC, AMD EPYC 9755).", "r²SCAN relaxation of the defect in the dipole's cell, with a search for lower electronic states, in our DFT code, 28 runs (575 atoms): 45 to 140 s each on one H100.", "relaxations with a learned potential, and not DFT, 22 runs (575 atoms): 4 to 12 s each on one shared H100.", "HSE06 single point of the defect in the dipole's cell, with a search for lower electronic states, in our DFT code, 5 runs (575 atoms): 88 to 100 s each on one H100.", "HSE06 single point of the host alone in the dipole's cell, with a search for lower electronic states, in our DFT code (576 atoms): 79 s on one H200.", "r²SCAN relaxation of carriers that the clean core traps, in the dipole's cell, with a search for lower electronic states, in our DFT code, 2 runs (576 atoms): 54 to 75 s each on one H200.", "HSE06 single point of carriers that the clean core traps, in the dipole's cell, with a search for lower electronic states, in our DFT code (576 atoms): 81 s on one H200.", "dielectric-dependent r²SCAN hybrid single point of the defect in the dipole's cell, with a search for lower electronic states, in our DFT code (575 atoms): 114 s on one H100.", "dielectric-dependent r²SCAN hybrid single point of the host alone in the dipole's cell, with a search for lower electronic states, in our DFT code (576 atoms): 105 s on one H200.", "r²SCAN relaxation of the host alone in the perfect supercell, with a search for lower electronic states, in our DFT code (576 atoms): 35 s on one H200.", "r²SCAN relaxation of the defect in the perfect supercell, with a search for lower electronic states, in our DFT code, 26 runs (575 atoms): 41 to 197 s each on one H100.", "HSE06 single point of the defect in the perfect supercell, with a search for lower electronic states, in our DFT code, 5 runs (575 atoms): 85 to 93 s each on one H100.", "HSE06 single point of the host alone in the perfect supercell, with a search for lower electronic states, in our DFT code (576 atoms): 79 s on one H200.", "dielectric-dependent r²SCAN hybrid single point of the defect in the perfect supercell, with a search for lower electronic states, in our DFT code (575 atoms): 118 s on one H100.", "dielectric-dependent r²SCAN hybrid single point of the host alone in the perfect supercell, with a search for lower electronic states, in our DFT code (576 atoms): 112 s on one H200."]}